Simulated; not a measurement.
{"series": "on bare Cu(111): MMe₃ dissociates at its bond to Me", "what_changes": "the central atom M", "about": "These values are gathered from the members' own records, and the series may have further members that aren't given here. A pair of members is compared in the methods that have both. The methods disagree on it if two put it in opposite orders, each by more than any stated margin, and it's otherwise too close to tell if one is within that margin. Signs are counted likewise. A percentage is null where the mean size is within the margin. Agreement between methods doesn't show that they're right.", "quantities": [{"quantity": "the largest rise on the whole way from the reactants to the products, any desorption included, in eV", "methods_and_checks": ["Plane-wave PAW DFT on slabs in the DFT code, with no zero-point terms. A learned potential proposed the structures, r²SCAN+rVV10 converged them, and any other method is a single point on those. This sort of step missed our check against measurements. Against 10 barriers from the gas to the dissociation of H₂, CH₄ and NH₃ on elemental metals, derived from experiments, r²SCAN+rVV10 was off by 0.34 eV on average (55% of their mean size), and too low in 9. Of 24 differences over 0.3 eV between those cases, r²SCAN+rVV10 had the right sign in 24, and was off by 0.26 eV (35%) on average. Most of the references are for a rigid face, where ours relaxes. That of H₂ on Ru is on the way in from the gas, where ours is a later saddle. No precursor was checked. RPBE has no dispersion term, so can put a state that dispersion binds, as it does a large adsorbed molecule, far too high. The methods' agreement is therefore also counted without it."], "members": [{"member": "Al (monomer)", "r²SCAN+rVV10": 0.17, "rev-vdW-DF2": 0.17, "RPBE": 0.54}, {"member": "In", "note": "No saddle was found.", "r²SCAN+rVV10": 0.0}]}, {"quantity": "the adsorption energy, in eV", "methods_and_checks": ["Plane-wave PAW DFT on slabs in the DFT code, with no zero-point terms. A learned potential proposed the structures, r²SCAN+rVV10 converged them, and any other method is a single point on those. This sort of step missed our check against measurements. Against 10 barriers from the gas to the dissociation of H₂, CH₄ and NH₃ on elemental metals, derived from experiments, r²SCAN+rVV10 was off by 0.34 eV on average (55% of their mean size), and too low in 9. Of 24 differences over 0.3 eV between those cases, r²SCAN+rVV10 had the right sign in 24, and was off by 0.26 eV (35%) on average. Most of the references are for a rigid face, where ours relaxes. That of H₂ on Ru is on the way in from the gas, where ours is a later saddle. No precursor was checked. RPBE has no dispersion term, so can put a state that dispersion binds, as it does a large adsorbed molecule, far too high. The methods' agreement is therefore also counted without it."], "members": [{"member": "Al (monomer)", "r²SCAN+rVV10": -1.1, "rev-vdW-DF2": -0.74, "RPBE": 0.38}, {"member": "In", "r²SCAN+rVV10": -1.14, "rev-vdW-DF2": -0.8, "RPBE": 0.37}], "agreement": {"margin": 0.03, "all methods but RPBE": {"on_each_member's_sign": {"agree": 2, "disagree": 0}, "on_each_pair's_order": {"agree": 1, "disagree": 0}}, "all methods": {"on_each_member's_sign": {"agree": 0, "disagree": 2}, "on_each_pair's_order": {"agree": 0, "disagree": 0, "too_close_to_tell": 1}}, "rev-vdW-DF2 against r²SCAN+rVV10": {"on_each_member's_sign": {"agree": 2, "disagree": 0}, "on_each_pair's_order": {"agree": 1, "disagree": 0}, "mean_difference": 0.35, "mean_absolute_difference_as_percent_of_the_mean_size": 31.2, "mean_absolute_difference_in_changes_between_members_as_percent_of_their_mean_size": 50.0}, "RPBE against r²SCAN+rVV10": {"on_each_member's_sign": {"agree": 0, "disagree": 2}, "on_each_pair's_order": {"agree": 0, "disagree": 0, "too_close_to_tell": 1}, "mean_difference": 1.49, "mean_absolute_difference_as_percent_of_the_mean_size": 133.5, "mean_absolute_difference_in_changes_between_members_as_percent_of_their_mean_size": 75.0}}}, {"quantity": "the reaction energy, in eV", "methods_and_checks": ["Plane-wave PAW DFT on slabs in the DFT code, with no zero-point terms. A learned potential proposed the structures, r²SCAN+rVV10 converged them, and any other method is a single point on those. This sort of step missed our check against measurements. Against 10 barriers from the gas to the dissociation of H₂, CH₄ and NH₃ on elemental metals, derived from experiments, r²SCAN+rVV10 was off by 0.34 eV on average (55% of their mean size), and too low in 9. Of 24 differences over 0.3 eV between those cases, r²SCAN+rVV10 had the right sign in 24, and was off by 0.26 eV (35%) on average. Most of the references are for a rigid face, where ours relaxes. That of H₂ on Ru is on the way in from the gas, where ours is a later saddle. No precursor was checked. RPBE has no dispersion term, so can put a state that dispersion binds, as it does a large adsorbed molecule, far too high. The methods' agreement is therefore also counted without it."], "members": [{"member": "Al (monomer)", "r²SCAN+rVV10": -1.12, "rev-vdW-DF2": -0.71, "RPBE": 0.42}, {"member": "In", "r²SCAN+rVV10": -1.77, "rev-vdW-DF2": -1.31, "RPBE": -0.09}], "agreement": {"margin": 0.03, "all methods but RPBE": {"on_each_member's_sign": {"agree": 2, "disagree": 0}, "on_each_pair's_order": {"agree": 1, "disagree": 0}}, "all methods": {"on_each_member's_sign": {"agree": 1, "disagree": 1}, "on_each_pair's_order": {"agree": 1, "disagree": 0}}, "rev-vdW-DF2 against r²SCAN+rVV10": {"on_each_member's_sign": {"agree": 2, "disagree": 0}, "on_each_pair's_order": {"agree": 1, "disagree": 0}, "mean_difference": 0.435, "mean_absolute_difference_as_percent_of_the_mean_size": 30.1, "mean_absolute_difference_in_changes_between_members_as_percent_of_their_mean_size": 7.7}, "RPBE against r²SCAN+rVV10": {"on_each_member's_sign": {"agree": 1, "disagree": 1}, "on_each_pair's_order": {"agree": 1, "disagree": 0}, "mean_difference": 1.61, "mean_absolute_difference_as_percent_of_the_mean_size": 111.4, "mean_absolute_difference_in_changes_between_members_as_percent_of_their_mean_size": 21.5}}}]}